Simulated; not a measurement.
{"material": "amorphous CaZrO₃ on GaN", "family": "amorphous insulators on GaN and silicon carbide", "design": {"channel": "GaN", "host": "Ca", "guest": "Zr", "share": 0.5, "nitrogen": 0}, "what": "one periodic stack of amorphous CaZrO₃ and GaN(0001), with two interfaces", "formula": "Ca22Ga120Zr22H18N120O75", "method": "Quenched from the melt with the learned potential PET-MAD, and partly relaxed in r²SCAN with the channel's inner planes held. The barriers use this stack's line-up, HSE06 edges for the channel, and dielectric-dependent PBE0 edges for the vibrating glass. The channel is two mirrored halves, whose backs are capped with hydrogen and face each other across a gap.", "check_against_measurements": {"summary": "Barriers for holes were compared with 18 photoemission values from three groups, mostly of simple oxides on GaN. A change of insulator within one group's values was 0.63 eV off, against 1.03 eV for predicting no change, but among the metal oxides alone it was hardly better than predicting no change. Barriers for electrons failed the same check (1.6 eV off, no better than no change), and oxynitrides, the interface's own dipole and the other properties are unchecked.", "properties": {"barrier for holes": {"bar": "missed, with an error in a change of 0.63 eV, where 0.5 was allowed and predicting no change gives 1.03", "least_change_taken_as_resolved": "0.65 eV"}}, "failed": {"barrier for electrons": "an error in a change of 1.63 eV, against a bar of 0.50 and 1.60 for predicting no change"}}, "known_limit": "Against 12 measured cases on GaN and SiC, ten of this method's conduction edges were within about 0.8 eV, as often high as low. MgO's was about 3 eV too low, and that of an oxide of Al and Ti 1.5 eV too high. So a change in the barrier for electrons between insulators was no better than predicting none.", "caveats": ["By our own rule, a cell is partly crystallised if its cations' strongest Bragg peak is over half a perfect crystal's. Glassy ones have 0.15 to 0.4 of it, and some lie between.", "The hybrid's gaps of these glasses can miss those of real films by about 2 eV either way. Silica's is 9.9 eV against a measured 8.9 (Afanas'ev and Stesmans, 2000), and MgO's barriers on GaN are 2.3 eV for holes and 0.1 for electrons, against a measured 1.2 and 2.8 (Supardan and colleagues, 2019)."], "against_photoemission": "This very pair wasn't compared. In the check's ZrO₂ on GaN, the insulator's conduction edge over the channel's valence edge is 0.32 eV below one group's measured value, and the barrier for holes is 0.75 eV above one group's measured value. This design may miss by another amount.", "quench_ps": 14.1, "partly_crystallised": false, "strongest_bragg_peak_of_the_cations": 0.287, "barriers_ev": {"electrons": 1.549, "holes": 1.149}, "r2scan_gap_at_one_k_point_ev": 1.991, "largest_force_left_ev_angstrom": 0.057, "structure_from_learned_potential": {"lattice_angstrom": [[9.567, 5.524, 0.0], [-9.567, 5.524, 0.0], [0.0, 0.0, 47.64]], "sites_fractional": [["Ga", 0.0054, 0.5034, 0.5891], ["Ga", 0.1669, 0.8344, 0.5883], ["Ga", 0.0022, 0.9992, 0.5884], ["Ga", 0.1683, 0.338, 0.5914], ["Ga", 0.3382, 0.6708, 0.5889], ["Ga", 0.3356, 0.1697, 0.5817], ["Ga", 0.5042, 0.5072, 0.5882], ["Ga", 0.67, 0.8368, 0.5885], ["Ga", 0.505, 0.0014, 0.5905], ["Ga", 0.6722, 0.3413, 0.5892], ["Ga", 0.8394, 0.6685, 0.5859], ["Ga", 0.8384, 0.1739, 0.5895], ["N", 0.1715, 0.6707, 0.5752], ["N", 0.337, 0.0021, 0.5762], ["N", 0.1681, 0.1702, 0.576], ["N", 0.3352, 0.5021, 0.576], ["N", 0.5029, 0.8368, 0.575], ["N", 0.5027, 0.338, 0.5752], ["N", 0.6714, 0.6707, 0.5747], ["N", 0.8377, 0.0056, 0.5758], ["N", 0.6684, 0.1709, 0.5765], ["N", 0.8389, 0.5006, 0.5744], ["N", 0.0045, 0.8365, 0.5738], ["N", 0.0046, 0.3368, 0.5753], ["Ga", 0.167, 0.6664, 0.5345], ["Ga", 0.3341, 0.9982, 0.534], ["Ga", 0.1648, 0.1675, 0.5341], ["Ga", 0.3328, 0.5001, 0.5349], ["Ga", 0.5001, 0.8335, 0.5345], ["Ga", 0.5024, 0.3358, 0.5336], ["Ga", 0.6672, 0.6678, 0.534], ["Ga", 0.8335, 0.0009, 0.5348], ["Ga", 0.6671, 0.167, 0.5352], ["Ga", 0.8347, 0.4996, 0.534], ["Ga", 0.0008, 0.8339, 0.5336], ["Ga", 0.0005, 0.3338, 0.5348], ["N", 0.0, 0.5, 0.521], ["N", 0.1667, 0.8333, 0.521], ["N", 0.0, 0.0, 0.521], ["N", 0.1667, 0.3333, 0.521], ["N", 0.3333, 0.6667, 0.521], ["N", 0.3333, 0.1667, 0.521], ["N", 0.5, 0.5, 0.521], ["N", 0.6667, 0.8333, 0.521], ["N", 0.5, 0.0, 0.521], ["N", 0.6667, 0.3333, 0.521], ["N", 0.8333, 0.6667, 0.521], ["N", 0.8333, 0.1667, 0.521], ["Ga", 0.0, 0.5, 0.4799], ["Ga", 0.1667, 0.8333, 0.4799], ["Ga", 0.0, 0.0, 0.4799], ["Ga", 0.1667, 0.3333, 0.4799], ["Ga", 0.3333, 0.6667, 0.4799], ["Ga", 0.3333, 0.1667, 0.4799], ["Ga", 0.5, 0.5, 0.4799], ["Ga", 0.6667, 0.8333, 0.4799], ["Ga", 0.5, 0.0, 0.4799], ["Ga", 0.6667, 0.3333, 0.4799], ["Ga", 0.8333, 0.6667, 0.4799], ["Ga", 0.8333, 0.1667, 0.4799], ["N", 0.1667, 0.6667, 0.4665], ["N", 0.3333, 1.0, 0.4665], ["N", 0.1667, 0.1667, 0.4665], ["N", 0.3333, 0.5, 0.4665], ["N", 0.5, 0.8333, 0.4665], ["N", 0.5, 0.3333, 0.4665], ["N", 0.6667, 0.6667, 0.4665], ["N", 0.8333, 1.0, 0.4665], ["N", 0.6667, 0.1667, 0.4665], ["N", 0.8333, 0.5, 0.4665], ["N", 0.0, 0.8333, 0.4665], ["N", 1.0, 0.3333, 0.4665], ["Ga", 0.1667, 0.6667, 0.4254], ["Ga", 0.3333, 1.0, 0.4254], ["Ga", 0.1667, 0.1667, 0.4254], ["Ga", 0.3333, 0.5, 0.4254], ["Ga", 0.5, 0.8333, 0.4254], ["Ga", 0.5, 0.3333, 0.4254], ["Ga", 0.6667, 0.6667, 0.4254], ["Ga", 0.8333, 1.0, 0.4254], ["Ga", 0.6667, 0.1667, 0.4254], ["Ga", 0.8333, 0.5, 0.4254], ["Ga", 0.0, 0.8333, 0.4254], ["Ga", 1.0, 0.3333, 0.4254], ["N", 0.0, 0.5, 0.412], ["N", 0.1667, 0.8333, 0.412], ["N", 0.0, 0.0, 0.412], ["N", 0.1667, 0.3333, 0.412], ["N", 0.3333, 0.6667, 0.412], ["N", 0.3333, 0.1667, 0.412], ["N", 0.5, 0.5, 0.412], ["N", 0.6667, 0.8333, 0.412], ["N", 0.5, 0.0, 0.412], ["N", 0.6667, 0.3333, 0.412], ["N", 0.8333, 0.6667, 0.412], ["N", 0.8333, 0.1667, 0.412], ["Ga", 0.0, 0.5, 0.3709], ["Ga", 0.1667, 0.8333, 0.3709], ["Ga", 0.0, 0.0, 0.3709], ["Ga", 0.1667, 0.3333, 0.3709], ["Ga", 0.3333, 0.6667, 0.3709], ["Ga", 0.3333, 0.1667, 0.3709], ["Ga", 0.5, 0.5, 0.3709], ["Ga", 0.6667, 0.8333, 0.3709], ["Ga", 0.5, 0.0, 0.3709], ["Ga", 0.6667, 0.3333, 0.3709], ["Ga", 0.8333, 0.6667, 0.3709], ["Ga", 0.8333, 0.1667, 0.3709], ["N", 0.1667, 0.6667, 0.3575], ["N", 0.3333, 1.0, 0.3575], ["N", 0.1667, 0.1667, 0.3575], ["N", 0.3333, 0.5, 0.3575], ["N", 0.5, 0.8333, 0.3575], ["N", 0.5, 0.3333, 0.3575], ["N", 0.6667, 0.6667, 0.3575], ["N", 0.8333, 1.0, 0.3575], ["N", 0.6667, 0.1667, 0.3575], ["N", 0.8333, 0.5, 0.3575], ["N", 0.0, 0.8333, 0.3575], ["N", 1.0, 0.3333, 0.3575], ["H", 0.3333, 1.0, 0.336], ["H", 0.1667, 0.1667, 0.336], ["H", 0.3333, 0.5, 0.336], ["H", 0.5, 0.8333, 0.336], ["H", 0.6667, 0.6667, 0.336], ["H", 0.6667, 0.1667, 0.336], ["H", 0.8333, 0.5, 0.336], ["H", 0.0, 0.8333, 0.336], ["H", 1.0, 0.3333, 0.336], ["Ga", 0.9929, 0.5008, 0.9959], ["Ga", 0.1732, 0.8355, 0.0009], ["Ga", 0.997, 0.9917, 0.0002], ["Ga", 0.1683, 0.333, 0.9984], ["Ga", 0.3323, 0.6625, 0.9976], ["Ga", 0.3328, 0.1687, 0.9995], ["Ga", 0.5094, 0.5046, 0.9967], ["Ga", 0.6644, 0.8321, 0.0105], ["Ga", 0.5007, 0.998, 0.0016], ["Ga", 0.6596, 0.3219, 0.9979], ["Ga", 0.8379, 0.6653, 0.0017], ["Ga", 0.8399, 0.1673, 0.9986], ["N", 0.1663, 0.6631, 0.0121], ["N", 0.3372, 0.0046, 0.014], ["N", 0.1617, 0.1635, 0.013], ["N", 0.3381, 0.4998, 0.0114], ["N", 0.4945, 0.827, 0.0148], ["N", 0.4998, 0.3353, 0.0124], ["N", 0.6694, 0.6668, 0.0147], ["N", 0.8348, 0.9984, 0.0143], ["N", 0.6703, 0.1628, 0.0134], ["N", 0.8262, 0.4919, 0.0132], ["N", 0.0057, 0.8328, 0.0145], ["N", 0.0037, 0.338, 0.012], ["Ga", 0.1658, 0.6649, 0.0534], ["Ga", 0.3334, 0.0012, 0.0547], ["Ga", 0.1665, 0.167, 0.054], ["Ga", 0.3343, 0.5, 0.0531], ["Ga", 0.4961, 0.8321, 0.0559], ["Ga", 0.5005, 0.3339, 0.0535], ["Ga", 0.6665, 0.6633, 0.0557], ["Ga", 0.8364, 0.003, 0.0556], ["Ga", 0.6679, 0.1673, 0.0541], ["Ga", 0.8327, 0.4976, 0.0538], ["Ga", 0.0011, 0.8336, 0.0549], ["Ga", 0.0013, 0.3352, 0.0532], ["N", 0.0, 0.5, 0.068], ["N", 0.1667, 0.8333, 0.068], ["N", 0.0, 0.0, 0.068], ["N", 0.1667, 0.3333, 0.068], ["N", 0.3333, 0.6667, 0.068], ["N", 0.3333, 0.1667, 0.068], ["N", 0.5, 0.5, 0.068], ["N", 0.6667, 0.8333, 0.068], ["N", 0.5, 0.0, 0.068], ["N", 0.6667, 0.3333, 0.068], ["N", 0.8333, 0.6667, 0.068], ["N", 0.8333, 0.1667, 0.068], ["Ga", 0.0, 0.5, 0.109], ["Ga", 0.1667, 0.8333, 0.109], ["Ga", 0.0, 0.0, 0.109], ["Ga", 0.1667, 0.3333, 0.109], ["Ga", 0.3333, 0.6667, 0.109], ["Ga", 0.3333, 0.1667, 0.109], ["Ga", 0.5, 0.5, 0.109], ["Ga", 0.6667, 0.8333, 0.109], ["Ga", 0.5, 0.0, 0.109], ["Ga", 0.6667, 0.3333, 0.109], ["Ga", 0.8333, 0.6667, 0.109], ["Ga", 0.8333, 0.1667, 0.109], ["N", 0.1667, 0.6667, 0.1225], ["N", 0.3333, 1.0, 0.1225], ["N", 0.1667, 0.1667, 0.1225], ["N", 0.3333, 0.5, 0.1225], ["N", 0.5, 0.8333, 0.1225], ["N", 0.5, 0.3333, 0.1225], ["N", 0.6667, 0.6667, 0.1225], ["N", 0.8333, 1.0, 0.1225], ["N", 0.6667, 0.1667, 0.1225], ["N", 0.8333, 0.5, 0.1225], ["N", 0.0, 0.8333, 0.1225], ["N", 1.0, 0.3333, 0.1225], ["Ga", 0.1667, 0.6667, 0.1636], ["Ga", 0.3333, 1.0, 0.1636], ["Ga", 0.1667, 0.1667, 0.1636], ["Ga", 0.3333, 0.5, 0.1636], ["Ga", 0.5, 0.8333, 0.1636], ["Ga", 0.5, 0.3333, 0.1636], ["Ga", 0.6667, 0.6667, 0.1636], ["Ga", 0.8333, 1.0, 0.1636], ["Ga", 0.6667, 0.1667, 0.1636], ["Ga", 0.8333, 0.5, 0.1636], ["Ga", 0.0, 0.8333, 0.1636], ["Ga", 1.0, 0.3333, 0.1636], ["N", 0.0, 0.5, 0.177], ["N", 0.1667, 0.8333, 0.177], ["N", 0.0, 0.0, 0.177], ["N", 0.1667, 0.3333, 0.177], ["N", 0.3333, 0.6667, 0.177], ["N", 0.3333, 0.1667, 0.177], ["N", 0.5, 0.5, 0.177], ["N", 0.6667, 0.8333, 0.177], ["N", 0.5, 0.0, 0.177], ["N", 0.6667, 0.3333, 0.177], ["N", 0.8333, 0.6667, 0.177], ["N", 0.8333, 0.1667, 0.177], ["Ga", 0.0, 0.5, 0.2181], ["Ga", 0.1667, 0.8333, 0.2181], ["Ga", 0.0, 0.0, 0.2181], ["Ga", 0.1667, 0.3333, 0.2181], ["Ga", 0.3333, 0.6667, 0.2181], ["Ga", 0.3333, 0.1667, 0.2181], ["Ga", 0.5, 0.5, 0.2181], ["Ga", 0.6667, 0.8333, 0.2181], ["Ga", 0.5, 0.0, 0.2181], ["Ga", 0.6667, 0.3333, 0.2181], ["Ga", 0.8333, 0.6667, 0.2181], ["Ga", 0.8333, 0.1667, 0.2181], ["N", 0.1667, 0.6667, 0.2315], ["N", 0.3333, 1.0, 0.2315], ["N", 0.1667, 0.1667, 0.2315], ["N", 0.3333, 0.5, 0.2315], ["N", 0.5, 0.8333, 0.2315], ["N", 0.5, 0.3333, 0.2315], ["N", 0.6667, 0.6667, 0.2315], ["N", 0.8333, 1.0, 0.2315], ["N", 0.6667, 0.1667, 0.2315], ["N", 0.8333, 0.5, 0.2315], ["N", 0.0, 0.8333, 0.2315], ["N", 1.0, 0.3333, 0.2315], ["H", 0.3333, 1.0, 0.2529], ["H", 0.1667, 0.1667, 0.2529], ["H", 0.3333, 0.5, 0.2529], ["H", 0.5, 0.8333, 0.2529], ["H", 0.6667, 0.6667, 0.2529], ["H", 0.6667, 0.1667, 0.2529], ["H", 0.8333, 0.5, 0.2529], ["H", 0.0, 0.8333, 0.2529], ["H", 1.0, 0.3333, 0.2529], ["O", 0.1667, 0.3381, 0.6295], ["O", 0.5091, 0.9975, 0.6289], ["Zr", 0.7371, 0.2806, 0.8722], ["Ca", 0.3475, 0.418, 0.7659], ["O", 0.6861, 0.7894, 0.7741], ["Zr", 0.7304, 0.7412, 0.8772], ["O", 0.308, 0.1709, 0.9614], ["O", 0.9895, 0.4986, 0.8019], ["Ca", 0.8751, 0.0786, 0.8824], ["O", 0.7274, 0.5642, 0.8536], ["O", 0.9183, 0.4299, 0.8543], ["O", 0.0575, 0.2094, 0.8475], ["Ca", 0.0229, 0.7858, 0.9349], ["O", 0.6247, 0.2815, 0.9601], ["Ca", 0.6612, 0.1985, 0.6522], ["O", 0.4214, 0.6015, 0.7993], ["Ca", 0.135, 0.9114, 0.7889], ["O", 0.7212, 0.1131, 0.8553], ["Zr", 0.3374, 0.8315, 0.9383], ["O", 0.3618, 0.2465, 0.7884], ["Zr", 0.4836, 0.7638, 0.7705], ["O", 0.2138, 0.0348, 0.8305], ["O", 0.189, 0.4811, 0.8456], ["O", 0.0016, 0.9728, 0.6263], ["O", 0.1518, 0.8219, 0.6271], ["O", 0.3445, 0.6706, 0.9577], ["O", 0.8519, 0.1674, 0.8002], ["Ca", 0.3985, 0.9731, 0.7375], ["O", 0.6646, 0.8477, 0.6266], ["O", 0.8444, 0.6851, 0.9645], ["O", 0.6176, 0.7881, 0.841], ["O", 0.3172, 0.2961, 0.7221], ["Zr", 0.0575, 0.7886, 0.7164], ["O", 0.993, 0.3124, 0.7419], ["Zr", 0.3346, 0.6733, 0.708], ["Ca", 0.702, 0.8249, 0.7102], ["Ca", 0.0074, 0.3542, 0.9359], ["O", 0.7841, 0.7309, 0.6704], ["O", 0.552, 0.5497, 0.9591], ["O", 0.045, 0.0565, 0.7897], ["Ca", 0.0979, 0.5203, 0.7602], ["O", 0.8574, 0.1544, 0.9612], ["Zr", 0.0025, 0.3431, 0.8227], ["O", 0.5591, 0.4055, 0.6799], ["O", 0.8811, 0.6953, 0.7387], ["O", 0.3429, 0.8172, 0.678], ["Ca", 0.8266, 0.9157, 0.8163], ["Ca", 0.5605, 0.2525, 0.7981], ["O", 0.3494, 0.7379, 0.8573], ["Ca", 0.5465, 0.9166, 0.8734], ["Zr", 0.1796, 0.6821, 0.6509], ["Zr", 0.5273, 0.398, 0.869], ["O", 0.0368, 0.5127, 0.6274], ["O", 0.6936, 0.8731, 0.9019], ["Ca", 0.1138, 0.9167, 0.8695], ["Ca", 0.6716, 0.1215, 0.9397], ["O", 0.0512, 0.9301, 0.6881], ["O", 0.1873, 0.5246, 0.6772], ["Ca", 0.4295, 0.1727, 0.9249], ["Zr", 0.5122, 0.3474, 0.7199], ["O", 0.4642, 0.9863, 0.91], ["Ca", 0.8571, 0.0181, 0.6505], ["Zr", 0.7486, 0.6423, 0.7705], ["O", 0.1793, 0.7056, 0.7271], ["Zr", 0.9827, 0.8175, 0.6519], ["Zr", 0.1547, 0.6224, 0.8719], ["Ca", 0.3489, 0.4688, 0.6575], ["O", 0.035, 0.6912, 0.6762], ["O", 0.1796, 0.9506, 0.7406], ["O", 0.5094, 0.8357, 0.7293], ["Zr", 0.4234, 0.6158, 0.8406], ["O", 0.6675, 0.3693, 0.6269], ["O", 0.325, 0.5915, 0.7476], ["O", 0.6764, 0.9878, 0.6786], ["O", 0.1926, 0.4896, 0.9003], ["Zr", 0.5228, 0.8473, 0.6533], ["O", 0.8785, 0.0295, 0.7341], ["Ca", 0.102, 0.1187, 0.7119], ["O", 0.3563, 0.3193, 0.8993], ["O", 0.204, 0.85, 0.9625], ["O", 0.5776, 0.5102, 0.7466], ["O", 0.5219, 0.524, 0.6267], ["O", 0.3472, 0.6858, 0.6279], ["O", 0.8504, 0.6579, 0.624], ["O", 0.5099, 0.5784, 0.877], ["O", 0.9806, 0.9699, 0.9608], ["O", 0.5757, 0.2771, 0.8446], ["O", 0.0619, 0.7094, 0.8482], ["O", 0.8118, 0.6954, 0.9098], ["Zr", 0.2031, 0.3392, 0.8781], ["O", 0.8502, 0.196, 0.6281], ["Ca", 0.7351, 0.7841, 0.9455], ["Zr", 0.6777, 0.5378, 0.6492], ["O", 0.8469, 0.3343, 0.6775], ["O", 0.5523, 0.2003, 0.7316], ["O", 0.4866, 0.6771, 0.6819], ["O", 0.1779, 0.3296, 0.9591], ["O", 0.9629, 0.5034, 0.9582], ["Zr", 0.2128, 0.1983, 0.8165], ["Ca", 0.746, 0.4882, 0.9398], ["Ca", 0.821, 0.1818, 0.7105], ["O", 0.1688, 0.0134, 0.9132], ["O", 0.353, 0.3696, 0.8435], ["O", 0.1328, 0.333, 0.7919], ["O", 0.6217, 0.342, 0.8991], ["O", 0.8247, 0.2479, 0.905], ["O", 0.1753, 0.7401, 0.9055], ["Ca", 0.3647, 0.499, 0.935], ["O", 0.9075, 0.7471, 0.8017], ["O", 0.4187, 0.8922, 0.78], ["Zr", 0.0061, 0.3464, 0.6566], ["O", 0.9008, 0.8987, 0.8597], ["Zr", 0.8821, 0.5801, 0.826], ["Zr", 0.1326, 0.1296, 0.9402], ["Zr", 0.9595, 0.1588, 0.768], ["O", 0.9996, 0.1935, 0.6801], ["O", 0.7244, 0.4802, 0.7943], ["O", 0.0668, 0.2043, 0.9069], ["O", 0.4942, 0.962, 0.9643]]}, "structure_after_r2scan": {"lattice_angstrom": [[9.567, 5.524, 0.0], [-9.567, 5.524, 0.0], [0.0, 0.0, 47.64]], "sites_fractional": [["Ga", 0.0043, 0.5036, 0.5892], ["Ga", 0.1644, 0.8342, 0.5886], ["Ga", 0.9999, 0.9973, 0.5891], ["Ga", 0.1656, 0.3367, 0.5913], ["Ga", 0.3372, 0.6704, 0.5892], ["Ga", 0.3349, 0.1691, 0.582], ["Ga", 0.5026, 0.5046, 0.589], ["Ga", 0.6693, 0.8362, 0.5894], ["Ga", 0.5038, 0.0008, 0.5906], ["Ga", 0.6712, 0.3386, 0.5886], ["Ga", 0.8361, 0.666, 0.5866], ["Ga", 0.8366, 0.1739, 0.5899], ["N", 0.171, 0.6711, 0.5754], ["N", 0.3355, 0.0011, 0.5762], ["N", 0.1664, 0.1685, 0.5763], ["N", 0.3345, 0.5014, 0.5763], ["N", 0.5025, 0.836, 0.5753], ["N", 0.5018, 0.3371, 0.5751], ["N", 0.6689, 0.6693, 0.5753], ["N", 0.8365, 0.0053, 0.5762], ["N", 0.667, 0.1688, 0.5761], ["N", 0.838, 0.5004, 0.5744], ["N", 0.0012, 0.8344, 0.5742], ["N", 0.0027, 0.337, 0.5754], ["Ga", 0.1671, 0.6666, 0.5347], ["Ga", 0.3339, 0.9981, 0.5342], ["Ga", 0.1644, 0.1673, 0.5343], ["Ga", 0.333, 0.5001, 0.5351], ["Ga", 0.5003, 0.8335, 0.5348], ["Ga", 0.5022, 0.3358, 0.5337], ["Ga", 0.6669, 0.6677, 0.5345], ["Ga", 0.8333, 0.0009, 0.5351], ["Ga", 0.667, 0.1666, 0.5351], ["Ga", 0.8347, 0.4999, 0.5341], ["Ga", 0.0002, 0.8335, 0.5339], ["Ga", 0.0001, 0.3338, 0.5349], ["N", 0.0, 0.5, 0.521], ["N", 0.1667, 0.8333, 0.521], ["N", 0.0, 0.0, 0.521], ["N", 0.1667, 0.3333, 0.521], ["N", 0.3333, 0.6667, 0.521], ["N", 0.3333, 0.1667, 0.521], ["N", 0.5, 0.5, 0.521], ["N", 0.6667, 0.8333, 0.521], ["N", 0.5, 0.0, 0.521], ["N", 0.6667, 0.3333, 0.521], ["N", 0.8333, 0.6667, 0.521], ["N", 0.8333, 0.1667, 0.521], ["Ga", 0.0, 0.5, 0.4799], ["Ga", 0.1667, 0.8333, 0.4799], ["Ga", 0.0, 0.0, 0.4799], ["Ga", 0.1667, 0.3333, 0.4799], ["Ga", 0.3333, 0.6667, 0.4799], ["Ga", 0.3333, 0.1667, 0.4799], ["Ga", 0.5, 0.5, 0.4799], ["Ga", 0.6667, 0.8333, 0.4799], ["Ga", 0.5, 0.0, 0.4799], ["Ga", 0.6667, 0.3333, 0.4799], ["Ga", 0.8333, 0.6667, 0.4799], ["Ga", 0.8333, 0.1667, 0.4799], ["N", 0.1667, 0.6667, 0.4665], ["N", 0.3333, 1.0, 0.4665], ["N", 0.1667, 0.1667, 0.4665], ["N", 0.3333, 0.5, 0.4665], ["N", 0.5, 0.8333, 0.4665], ["N", 0.5, 0.3333, 0.4665], ["N", 0.6667, 0.6667, 0.4665], ["N", 0.8333, 1.0, 0.4665], ["N", 0.6667, 0.1667, 0.4665], ["N", 0.8333, 0.5, 0.4665], ["N", 0.0, 0.8333, 0.4665], ["N", 1.0, 0.3333, 0.4665], ["Ga", 0.1667, 0.6667, 0.4254], ["Ga", 0.3333, 1.0, 0.4254], ["Ga", 0.1667, 0.1667, 0.4254], ["Ga", 0.3333, 0.5, 0.4254], ["Ga", 0.5, 0.8333, 0.4254], ["Ga", 0.5, 0.3333, 0.4254], ["Ga", 0.6667, 0.6667, 0.4254], ["Ga", 0.8333, 1.0, 0.4254], ["Ga", 0.6667, 0.1667, 0.4254], ["Ga", 0.8333, 0.5, 0.4254], ["Ga", 0.0, 0.8333, 0.4254], ["Ga", 1.0, 0.3333, 0.4254], ["N", 0.0, 0.5, 0.412], ["N", 0.1667, 0.8333, 0.412], ["N", 0.0, 0.0, 0.412], ["N", 0.1667, 0.3333, 0.412], ["N", 0.3333, 0.6667, 0.412], ["N", 0.3333, 0.1667, 0.412], ["N", 0.5, 0.5, 0.412], ["N", 0.6667, 0.8333, 0.412], ["N", 0.5, 0.0, 0.412], ["N", 0.6667, 0.3333, 0.412], ["N", 0.8333, 0.6667, 0.412], ["N", 0.8333, 0.1667, 0.412], ["Ga", 0.0, 0.5, 0.3709], ["Ga", 0.1667, 0.8333, 0.3709], ["Ga", 0.0, 0.0, 0.3709], ["Ga", 0.1667, 0.3333, 0.3709], ["Ga", 0.3333, 0.6667, 0.3709], ["Ga", 0.3333, 0.1667, 0.3709], ["Ga", 0.5, 0.5, 0.3709], ["Ga", 0.6667, 0.8333, 0.3709], ["Ga", 0.5, 0.0, 0.3709], ["Ga", 0.6667, 0.3333, 0.3709], ["Ga", 0.8333, 0.6667, 0.3709], ["Ga", 0.8333, 0.1667, 0.3709], ["N", 0.1667, 0.6667, 0.3575], ["N", 0.3333, 1.0, 0.3575], ["N", 0.1667, 0.1667, 0.3575], ["N", 0.3333, 0.5, 0.3575], ["N", 0.5, 0.8333, 0.3575], ["N", 0.5, 0.3333, 0.3575], ["N", 0.6667, 0.6667, 0.3575], ["N", 0.8333, 1.0, 0.3575], ["N", 0.6667, 0.1667, 0.3575], ["N", 0.8333, 0.5, 0.3575], ["N", 0.0, 0.8333, 0.3575], ["N", 1.0, 0.3333, 0.3575], ["H", 0.3333, 1.0, 0.336], ["H", 0.1667, 0.1667, 0.336], ["H", 0.3333, 0.5, 0.336], ["H", 0.5, 0.8333, 0.336], ["H", 0.6667, 0.6667, 0.336], ["H", 0.6667, 0.1667, 0.336], ["H", 0.8333, 0.5, 0.336], ["H", 0.0, 0.8333, 0.336], ["H", 1.0, 0.3333, 0.336], ["Ga", 0.991, 0.4998, 0.9962], ["Ga", 0.1706, 0.8344, 0.0013], ["Ga", 0.9946, 0.9911, 0.0005], ["Ga", 0.1651, 0.3312, 0.9983], ["Ga", 0.3301, 0.6615, 0.998], ["Ga", 0.3294, 0.1672, 0.9994], ["Ga", 0.5055, 0.503, 0.997], ["Ga", 0.6629, 0.832, 0.0104], ["Ga", 0.4981, 0.9974, 0.0021], ["Ga", 0.6572, 0.3217, 0.9982], ["Ga", 0.8349, 0.6635, 0.0015], ["Ga", 0.8366, 0.1663, 0.9989], ["N", 0.1646, 0.6625, 0.0123], ["N", 0.3344, 0.0038, 0.0141], ["N", 0.1596, 0.1626, 0.0132], ["N", 0.3349, 0.4982, 0.0117], ["N", 0.4928, 0.8262, 0.0148], ["N", 0.4967, 0.3338, 0.0125], ["N", 0.6672, 0.6661, 0.0146], ["N", 0.833, 0.9982, 0.0145], ["N", 0.6677, 0.1623, 0.0136], ["N", 0.8245, 0.4913, 0.0133], ["N", 0.0027, 0.8312, 0.0144], ["N", 0.0014, 0.3369, 0.0122], ["Ga", 0.1655, 0.6648, 0.0535], ["Ga", 0.333, 0.0012, 0.0546], ["Ga", 0.1663, 0.167, 0.054], ["Ga", 0.3337, 0.4995, 0.0531], ["Ga", 0.4959, 0.832, 0.0558], ["Ga", 0.4999, 0.3336, 0.0535], ["Ga", 0.6664, 0.6632, 0.0555], ["Ga", 0.8363, 0.0031, 0.0556], ["Ga", 0.6677, 0.1674, 0.0541], ["Ga", 0.8324, 0.4975, 0.0538], ["Ga", 0.0007, 0.8333, 0.0548], ["Ga", 0.001, 0.3352, 0.0532], ["N", 0.0, 0.5, 0.068], ["N", 0.1667, 0.8333, 0.068], ["N", 0.0, 0.0, 0.068], ["N", 0.1667, 0.3333, 0.068], ["N", 0.3333, 0.6667, 0.068], ["N", 0.3333, 0.1667, 0.068], ["N", 0.5, 0.5, 0.068], ["N", 0.6667, 0.8333, 0.068], ["N", 0.5, 0.0, 0.068], ["N", 0.6667, 0.3333, 0.068], ["N", 0.8333, 0.6667, 0.068], ["N", 0.8333, 0.1667, 0.068], ["Ga", 0.0, 0.5, 0.109], ["Ga", 0.1667, 0.8333, 0.109], ["Ga", 0.0, 0.0, 0.109], ["Ga", 0.1667, 0.3333, 0.109], ["Ga", 0.3333, 0.6667, 0.109], ["Ga", 0.3333, 0.1667, 0.109], ["Ga", 0.5, 0.5, 0.109], ["Ga", 0.6667, 0.8333, 0.109], ["Ga", 0.5, 0.0, 0.109], ["Ga", 0.6667, 0.3333, 0.109], ["Ga", 0.8333, 0.6667, 0.109], ["Ga", 0.8333, 0.1667, 0.109], ["N", 0.1667, 0.6667, 0.1225], ["N", 0.3333, 1.0, 0.1225], ["N", 0.1667, 0.1667, 0.1225], ["N", 0.3333, 0.5, 0.1225], ["N", 0.5, 0.8333, 0.1225], ["N", 0.5, 0.3333, 0.1225], ["N", 0.6667, 0.6667, 0.1225], ["N", 0.8333, 1.0, 0.1225], ["N", 0.6667, 0.1667, 0.1225], ["N", 0.8333, 0.5, 0.1225], ["N", 0.0, 0.8333, 0.1225], ["N", 1.0, 0.3333, 0.1225], ["Ga", 0.1667, 0.6667, 0.1636], ["Ga", 0.3333, 1.0, 0.1636], ["Ga", 0.1667, 0.1667, 0.1636], ["Ga", 0.3333, 0.5, 0.1636], ["Ga", 0.5, 0.8333, 0.1636], ["Ga", 0.5, 0.3333, 0.1636], ["Ga", 0.6667, 0.6667, 0.1636], ["Ga", 0.8333, 1.0, 0.1636], ["Ga", 0.6667, 0.1667, 0.1636], ["Ga", 0.8333, 0.5, 0.1636], ["Ga", 0.0, 0.8333, 0.1636], ["Ga", 1.0, 0.3333, 0.1636], ["N", 0.0, 0.5, 0.177], ["N", 0.1667, 0.8333, 0.177], ["N", 0.0, 0.0, 0.177], ["N", 0.1667, 0.3333, 0.177], ["N", 0.3333, 0.6667, 0.177], ["N", 0.3333, 0.1667, 0.177], ["N", 0.5, 0.5, 0.177], ["N", 0.6667, 0.8333, 0.177], ["N", 0.5, 0.0, 0.177], ["N", 0.6667, 0.3333, 0.177], ["N", 0.8333, 0.6667, 0.177], ["N", 0.8333, 0.1667, 0.177], ["Ga", 0.0, 0.5, 0.2181], ["Ga", 0.1667, 0.8333, 0.2181], ["Ga", 0.0, 0.0, 0.2181], ["Ga", 0.1667, 0.3333, 0.2181], ["Ga", 0.3333, 0.6667, 0.2181], ["Ga", 0.3333, 0.1667, 0.2181], ["Ga", 0.5, 0.5, 0.2181], ["Ga", 0.6667, 0.8333, 0.2181], ["Ga", 0.5, 0.0, 0.2181], ["Ga", 0.6667, 0.3333, 0.2181], ["Ga", 0.8333, 0.6667, 0.2181], ["Ga", 0.8333, 0.1667, 0.2181], ["N", 0.1667, 0.6667, 0.2315], ["N", 0.3333, 1.0, 0.2315], ["N", 0.1667, 0.1667, 0.2315], ["N", 0.3333, 0.5, 0.2315], ["N", 0.5, 0.8333, 0.2315], ["N", 0.5, 0.3333, 0.2315], ["N", 0.6667, 0.6667, 0.2315], ["N", 0.8333, 1.0, 0.2315], ["N", 0.6667, 0.1667, 0.2315], ["N", 0.8333, 0.5, 0.2315], ["N", 0.0, 0.8333, 0.2315], ["N", 1.0, 0.3333, 0.2315], ["H", 0.3333, 1.0, 0.2529], ["H", 0.1667, 0.1667, 0.2529], ["H", 0.3333, 0.5, 0.2529], ["H", 0.5, 0.8333, 0.2529], ["H", 0.6667, 0.6667, 0.2529], ["H", 0.6667, 0.1667, 0.2529], ["H", 0.8333, 0.5, 0.2529], ["H", 0.0, 0.8333, 0.2529], ["H", 1.0, 0.3333, 0.2529], ["O", 0.1578, 0.3386, 0.6291], ["O", 0.5064, 0.996, 0.629], ["Zr", 0.7078, 0.2596, 0.8715], ["Ca", 0.3315, 0.4111, 0.7651], ["O", 0.6734, 0.7842, 0.7748], ["Zr", 0.7107, 0.7286, 0.8776], ["O", 0.2976, 0.1645, 0.9615], ["O", 0.9825, 0.5019, 0.8019], ["Ca", 0.8563, 0.0687, 0.8831], ["O", 0.7048, 0.5518, 0.8544], ["O", 0.8796, 0.4039, 0.851], ["O", 0.0377, 0.2018, 0.8477], ["Ca", 0.0157, 0.7805, 0.935], ["O", 0.6206, 0.2799, 0.9606], ["Ca", 0.6494, 0.1955, 0.6539], ["O", 0.4039, 0.5905, 0.7991], ["Ca", 0.1052, 0.9012, 0.7887], ["O", 0.6959, 0.0906, 0.8567], ["Zr", 0.3314, 0.8278, 0.9392], ["O", 0.3418, 0.2428, 0.7891], ["Zr", 0.4705, 0.7547, 0.771], ["O", 0.1868, 0.0229, 0.8301], ["O", 0.1681, 0.4729, 0.8466], ["O", 0.9922, 0.9675, 0.6269], ["O", 0.1457, 0.8247, 0.6272], ["O", 0.3409, 0.668, 0.9583], ["O", 0.8342, 0.1636, 0.8006], ["Ca", 0.3838, 0.9669, 0.7401], ["O", 0.6659, 0.8472, 0.6275], ["O", 0.8358, 0.6756, 0.9642], ["O", 0.5981, 0.772, 0.8416], ["O", 0.3144, 0.2951, 0.7211], ["Zr", 0.046, 0.7906, 0.7168], ["O", 0.978, 0.3121, 0.7431], ["Zr", 0.3279, 0.6761, 0.7084], ["Ca", 0.6944, 0.8248, 0.7111], ["Ca", 0.996, 0.3479, 0.9358], ["O", 0.7701, 0.7011, 0.6728], ["O", 0.5422, 0.5469, 0.9595], ["O", 0.0215, 0.0477, 0.79], ["Ca", 0.0834, 0.5239, 0.7596], ["O", 0.8487, 0.1517, 0.9616], ["Zr", 0.9871, 0.341, 0.8223], ["O", 0.5714, 0.3717, 0.6809], ["O", 0.8856, 0.6899, 0.7429], ["O", 0.3428, 0.8221, 0.6773], ["Ca", 0.8041, 0.9106, 0.8175], ["Ca", 0.5396, 0.2437, 0.7961], ["O", 0.334, 0.7278, 0.8575], ["Ca", 0.5267, 0.8993, 0.8749], ["Zr", 0.1797, 0.6904, 0.6508], ["Zr", 0.5069, 0.3862, 0.8692], ["O", 0.0339, 0.5187, 0.6275], ["O", 0.6756, 0.8588, 0.9033], ["Ca", 0.0894, 0.9073, 0.8693], ["Ca", 0.6628, 0.1187, 0.9398], ["O", 0.0159, 0.9218, 0.6887], ["O", 0.1791, 0.5297, 0.6772], ["Ca", 0.4145, 0.1633, 0.9245], ["Zr", 0.508, 0.3423, 0.7213], ["O", 0.4564, 0.9835, 0.9108], ["Ca", 0.8596, 0.0267, 0.6511], ["Zr", 0.7366, 0.6369, 0.7718], ["O", 0.1785, 0.7175, 0.7271], ["Zr", 0.9657, 0.8075, 0.6523], ["Zr", 0.1449, 0.6187, 0.8735], ["Ca", 0.3391, 0.4813, 0.6552], ["O", 0.0385, 0.7008, 0.6765], ["O", 0.1674, 0.9553, 0.7398], ["O", 0.4994, 0.8339, 0.73], ["Zr", 0.4044, 0.6018, 0.8406], ["O", 0.665, 0.3594, 0.6262], ["O", 0.3099, 0.5862, 0.7468], ["O", 0.6739, 0.9885, 0.679], ["O", 0.1766, 0.481, 0.901], ["Zr", 0.5222, 0.8477, 0.6536], ["O", 0.8679, 0.0287, 0.734], ["Ca", 0.0957, 0.1193, 0.712], ["O", 0.3346, 0.3065, 0.8998], ["O", 0.1964, 0.8458, 0.9629], ["O", 0.5695, 0.512, 0.7458], ["O", 0.5133, 0.5083, 0.6278], ["O", 0.3458, 0.6826, 0.6283], ["O", 0.8387, 0.6498, 0.6246], ["O", 0.4891, 0.5677, 0.8784], ["O", 0.9728, 0.9662, 0.9613], ["O", 0.5503, 0.2629, 0.8445], ["O", 0.0335, 0.6909, 0.852], ["O", 0.8016, 0.6876, 0.9094], ["Zr", 0.1835, 0.3298, 0.8784], ["O", 0.8449, 0.1978, 0.6284], ["Ca", 0.7242, 0.7733, 0.9452], ["Zr", 0.6689, 0.5174, 0.6504], ["O", 0.8403, 0.336, 0.6776], ["O", 0.533, 0.2005, 0.7412], ["O", 0.4808, 0.6786, 0.6822], ["O", 0.1703, 0.3255, 0.9592], ["O", 0.9598, 0.5008, 0.9587], ["Zr", 0.191, 0.1907, 0.8166], ["Ca", 0.7424, 0.4799, 0.9384], ["Ca", 0.8214, 0.1841, 0.7103], ["O", 0.1537, 0.0039, 0.9133], ["O", 0.3328, 0.3622, 0.8439], ["O", 0.1171, 0.3236, 0.792], ["O", 0.6009, 0.3302, 0.8991], ["O", 0.8108, 0.2496, 0.9047], ["O", 0.1709, 0.736, 0.9071], ["Ca", 0.3569, 0.4949, 0.9343], ["O", 0.8864, 0.739, 0.8041], ["O", 0.404, 0.8793, 0.7812], ["Zr", 0.9995, 0.3521, 0.6564], ["O", 0.8789, 0.8912, 0.8605], ["Zr", 0.8614, 0.5672, 0.8271], ["Zr", 0.122, 0.1243, 0.94], ["Zr", 0.9423, 0.1548, 0.7686], ["O", 0.9986, 0.2028, 0.6805], ["O", 0.7054, 0.4723, 0.7952], ["O", 0.0487, 0.195, 0.9073], ["O", 0.488, 0.96, 0.965]]}, "definitions": "The barrier for holes is the channel's valence edge less the insulator's, and that for electrons is the insulator's conduction edge less the channel's. By our own rule, the glass's valence edge passes over one filled level for every 20 anions, which in oxides usually puts it 0.2 to 0.7 eV under the highest, and with nitrogen can put it further. Its conduction edge passes over up to as many empty levels that are spread over fewer than ten atoms.", "run_times": ["r²SCAN and HSE06 on the channel's crystal (4 atoms): 11 s on 16 vCPUs (Intel Xeon).", "melt, quench and vibrations of the glass with PET-MAD, 6 runs (105 atoms): 1,659 to 1,747 s each on 4 vCPUs (AMD EPYC).", "r²SCAN relaxation of the glass in the DFT code, 6 runs (105 atoms): 138 to 1,186 s each on 16 vCPUs (AMD EPYC, Intel Xeon).", "levels of the glass in the DFT code, once with HSE06 and twice with dielectric-dependent PBE0, 6 runs (105 atoms): 215 to 471 s each on 16 vCPUs (AMD EPYC, Intel Xeon).", "melt and quench of the insulator on the channel with PET-MAD, 10 runs (287 atoms): 703 to 1,582 s each on 16 vCPUs (AMD EPYC, Intel Xeon).", "r²SCAN relaxation of the stack in the DFT code, 10 runs (377 atoms): 319 to 1,016 s each on 16 vCPUs (AMD EPYC, Intel Xeon)."]}